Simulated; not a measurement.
{"formula": "Sc2NiAl3", "space_group": "P6_3/mmc", "property": "a calculation that gave no result", "of": {"calculation": "the spins' linear response", "settings": {"transition": "Curie", "functional": "r2SCAN"}}, "method": {"name": "the spins' linear response, for the crystal as relaxed in r²SCAN", "program": "dft"}, "caution": "The crystal's structure or ground state is in some doubt; see the notes after the results.", "structure": {"cell": {"a": 5.289, "c": 8.227}, "sites": [["Sc", "4f", "1/3", "2/3", 0.0616], ["Ni", "2a", 0, 0, 0], ["Al", "6h", 0.8344, 0.6688, 0.25]], "relaxed_in": "r²SCAN", "starting_structure": "a calculated one from the Alexandria database"}, "ground_state": {"method": "r²SCAN", "program": "dft", "energy_above_hull_meV_per_atom": 13, "magnetic_order": "ferromagnetic", "kind_of_order_is_decided_in_this_method": false}, "notes_on_the_results": {"notes": ["The calculation in r²SCAN gave no ordering temperature. The response couldn't be completed, as happens where a moment dies on the finer mesh or the state is unstable, so there are no values.", "The remaining notes are on the crystal's structure and ground state.", "The magnetic order is undecided, since the lowest states are too close to rank with confidence. DFT often gives a metal weak moments that the real one lacks, so this one's may not be real."]}, "run_times": {"this_calculation": ["r²SCAN single point (12 atoms, 100 k-points, spin-polarised, light settings): 14 s on 4 vCPUs (AMD EPYC).", "r²SCAN single point with exchange couplings, stopped by an error (12 atoms, 600 k-points, spin-polarised): 68 s on 16 vCPUs (AMD EPYC).", "Together these used 19 vCPU-minutes."]}}